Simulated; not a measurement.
{"formula": "Ir2NbGa", "space_group": "I4/mmm", "property": "orbital make-up of the electronic states", "method": {"name": "r²SCAN, with Löwdin's projections of the states", "program": "our DFT code", "known_error": "In our tests on 61 crystals, our DFT code and VASP agreed within 0.05 eV on a centre and 1 point on a share nine times in ten, but another choice of orbitals often changes a share by 10 to 60% of itself, and typically moves a centre by 0.1 eV, or by 0.3 for an early metal's d and 0.7 for a metal's p."}, "notes": ["Our DFT code projects the states on free atoms' orbitals, made orthogonal by Löwdin's method, and our own script averages over energy, so counts and shares are approximate.", "A shell's centre is the mean energy of the middle 80% of its filled states, over all its element's atoms, and its marks are the means around their 10% and 90% points. Its count includes its share of the bonds, so a formally empty shell has one too.", "Energies are from the Fermi level, and states are counted down to −12 eV, or −17 for Nb 4d, Ga 4s and Ga 4p. A shell may have gaps between its marks, so its centre is a mean and needn't be a level. Weight in a distant band can pull a mark far out, and the centre too.", "Densities of states are of both spins, and are converged to about 5%, except beside narrow peaks and in dips. Those at the Fermi level are averaged over about 0.1 eV, so beside a steep edge they take in its tail.", "The rest of the states lies in shells that aren't named, such as most elements' outer s, or in no orbital, as between the atoms. Most metals' empty p shells aren't projected on, so their neighbours' counts and shares take in part of that weight.", "These states are calculated without spin–orbit coupling, which would split Ir 5d."], "structure": {"cell": {"a": 4.018, "c": 7.442}, "sites": [["Ir", "4d", 0, 0.5, 0.25], ["Nb", "2a", 0, 0, 0], ["Ga", "2b", 0, 0, 0.5]], "relaxed_in": "r²SCAN", "starting_structure": "a calculated one from the Alexandria database"}, "values": {"filled_shells": {"Ir 5d": {"electrons_per_atom": 7.9, "centre_eV": -3.65, "lower_mark_eV": -5.9, "upper_mark_eV": -1.5}, "Nb 4d": {"electrons_per_atom": 4.1, "centre_eV": -3.95, "lower_mark_eV": -6.9, "upper_mark_eV": -1.3}, "Ga 4s": {"electrons_per_atom": 1.1, "centre_eV": -8.27, "lower_mark_eV": -10.0, "upper_mark_eV": -2.8}, "Ga 4p": {"electrons_per_atom": 2.4, "centre_eV": -4.63, "lower_mark_eV": -7.3, "upper_mark_eV": -1.4}}, "states_at_the_fermi_level_per_eV_per_atom": 0.23, "mean_states_per_eV_per_atom_in_ranges_from_the_fermi_level": {"−1.5 to 0 eV": 0.38, "−0.3 to 0 eV": 0.17, "0 to 0.3 eV": 0.38, "0 to 1.5 eV": 0.82}, "shares_at_the_fermi_level_percent": {"Nb 4d": 44, "Ir 5d": 41, "Ga 4p": 10, "Ga 4s": 1, "the rest": 5}, "states_at_the_fermi_level_per_eV_per_atom_of_its_element": {"Ir 5d": 0.19, "Nb 4d": 0.41, "Ga 4s": 0.005, "Ga 4p": 0.089}}, "ground_state": {"method": "r²SCAN", "program": "our DFT code", "energy_above_hull_meV_per_atom": 21, "magnetic_order": "none"}, "notes_on_the_results": {"notes": ["Within 1.5 eV of the Fermi level the density of states, per eV and atom and averaged over about 0.1 eV, is highest (1.20) at +1.00 eV. Within 1.5 eV of the Fermi level it is lowest (0.16) at −0.15 eV."]}, "run_times": {"this_property": ["Our DFT code, r²SCAN single point with density of states (4 atoms, 10×10×10 k-mesh, 19×19×19 k-mesh for the density of states): 21 s on 4 vCPUs (AMD EPYC)."]}}